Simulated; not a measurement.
{"formula": "Rh2PtSn", "space_group": "P4/mmm", "property": "orbital make-up of the electronic states", "method": {"name": "r²SCAN, with Löwdin's projections of the states", "program": "our DFT code", "known_error": "In our tests on 61 crystals, our DFT code and VASP agreed within 0.05 eV on a centre and 1 point on a share nine times in ten, but another choice of orbitals often changes a share by 10 to 60% of itself, and typically moves a centre by 0.1 eV, or by 0.3 for an early metal's d and 0.7 for a metal's p."}, "notes": ["Our DFT code projects the states on free atoms' orbitals, made orthogonal by Löwdin's method, and our own script averages over energy, so counts and shares are approximate.", "A shell's centre is the mean energy of the middle 80% of its filled states, over all its element's atoms, and its marks are the means around their 10% and 90% points. Its count includes its share of the bonds, so a formally empty shell has one too.", "Energies are from the Fermi level, and states are counted down to −12 eV, or −17 for Sn 5s and Sn 5p. A shell may have gaps between its marks, so its centre is a mean and needn't be a level. Weight in a distant band can pull a mark far out, and the centre too.", "Densities of states are of both spins, and are converged to about 5%, except beside narrow peaks and in dips. Those at the Fermi level are averaged over about 0.1 eV, so beside a steep edge they take in its tail.", "The rest of the states lies in shells that aren't named, such as most elements' outer s, or in no orbital, as between the atoms. Most metals' empty p shells aren't projected on, so their neighbours' counts and shares take in part of that weight.", "These states are calculated without spin–orbit coupling, which would split Pt 5d and Sn 5p."], "values": {"filled_shells": {"Rh 4d": {"electrons_per_atom": 8.3, "centre_eV": -2.42, "lower_mark_eV": -5.0, "upper_mark_eV": -0.7}, "Pt 5d": {"electrons_per_atom": 8.9, "centre_eV": -3.52, "lower_mark_eV": -5.4, "upper_mark_eV": -1.1}, "Sn 5s": {"electrons_per_atom": 1.4, "centre_eV": -8.06, "lower_mark_eV": -10.0, "upper_mark_eV": -1.0}, "Sn 5p": {"electrons_per_atom": 2.5, "centre_eV": -4.58, "lower_mark_eV": -6.7, "upper_mark_eV": -1.7}}, "states_at_the_fermi_level_per_eV_per_atom": 0.73, "mean_states_per_eV_per_atom_in_ranges_from_the_fermi_level": {"−1.5 to 0 eV": 1.41, "−0.3 to 0 eV": 0.74, "0 to 0.3 eV": 0.75, "0 to 1.5 eV": 0.41}, "shares_at_the_fermi_level_percent": {"Rh 4d": 57, "Pt 5d": 15, "Sn 5s": 8, "Sn 5p": 6, "the rest": 14}, "states_at_the_fermi_level_per_eV_per_atom_of_its_element": {"Rh 4d": 0.83, "Pt 5d": 0.42, "Sn 5s": 0.24, "Sn 5p": 0.19}}, "structure": {"cell": {"a": 4.003, "c": 3.86}, "sites": [["Rh", "2e", 0, 0.5, 0.5], ["Pt", "1a", 0, 0, 0], ["Sn", "1c", 0.5, 0.5, 0]], "relaxed_in": "r²SCAN", "starting_structure": "a calculated one from the Alexandria database"}, "ground_state": {"method": "r²SCAN", "program": "our DFT code", "energy_above_hull_meV_per_atom": 6, "magnetic_order": "none"}, "notes_on_the_results": {"notes": ["Within 1.5 eV of the Fermi level the density of states, per eV and atom and averaged over about 0.1 eV, is highest (2.51) at −1.35 eV. It stays above half of that from −1.83 to −0.63 eV, which reaches beyond those 1.5 eV. Within 1.5 eV of the Fermi level it is lowest (0.12) at +1.05 eV."]}, "run_times": {"this_property": ["Our DFT code, r²SCAN single point with density of states (4 atoms, 9×9×9 k-mesh, 4,352-point k-mesh for the density of states): 18 s on 4 vCPUs (AMD EPYC)."]}}